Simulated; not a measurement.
{"property": "core-level binding energies and their shifts (XPS)", "surface": "bare InP(110)", "species": "NF3 (nitrogen trifluoride), after a reaction on the surface. It is split into N (bonded to the surface's In and P), 2 × F (bonded to the surface's P) and F (bonded to the surface's In). Within the adsorbate 3 F–N bonds opened. Within the slab 1 In–P bond opened.", "structure_from": "r²SCAN+rVV10 in our DFT code relaxed it, after a search with a learned potential. That search was for the whole adsorbate and met this product on the way, so other products may lie lower, and the barrier to it wasn't calculated. In that functional it lies at -8.31 eV from the clean slab and the free adsorbate.", "series": ["Core levels of the products of the adsorption of fluorinating gases on bare InP(110), changing the gas", "Core levels of the products of the adsorption of the compounds MF3 on bare InP(110), changing the central atom M", "Core levels of the products of the adsorption of NF3 on the bare (110) faces of zinc-blende semiconductors, changing the compound"], "slab": "The slab was cut from the bulk crystal, with 5 atomic layers and a bare, relaxed back. The lowest 2 are held. Here its cell has 30 In, 30 P, N and 3 F in all, on 1.47 nm², which makes 0.68 of the added species per nm².", "definition": "A binding energy is the energy that takes one electron out of that atom's core shell, with the other electrons relaxed and the nuclei held, as in the main line of an X-ray photoelectron spectrum (XPS). It counts from the clean face's vacuum level, with the substrate's own lines held where they are on the clean face, as spectra are aligned in practice. A measured spectrum counts from the sample's Fermi level, and so lies several eV lower, so it's the distances between the lines here, the substrate's included, that compare with one. A shift is this line less the other, so that a positive one is a higher binding energy. Its initial-state part is the change in the depth of the shell's Kohn–Sham level without a hole, and its final-state part is the rest, which is negative where the hole is better screened. Satellites, multiplets and vibrations are left out.", "method": "Plane-wave PAW DFT in VASP 6.6.1, in r²SCAN, HSE06 and PBEsol, all on that one structure, with a cutoff of 450 eV, real-space projectors, Gaussian smearing of 0.05 eV, a shifted 2×2 mesh, and the Coulomb kernel cut off across the vacuum. The PAW files are In_d, P_GW, N_GW and F. Each energy is the difference of two self-consistent total energies, with and without the hole (ΔSCF). The hole is spherical and has no spin, and the rest of the core is frozen. The runs have no spin. The electron leaves the slab. Our own classical correction turns the thin slab, with a hole in every cell, into a thick solid with one hole. It treats the hole as a charge in a layered dielectric (after Komsa and Pasquarello, Phys. Rev. Lett. 110, 095505, 2013), whose permittivity is the slab's own answer to a field in r²SCAN. With a hole the bands' fillings are held, with few or no empty bands, so VASP's warnings of too few bands and of their order are expected. The energy is minimised until a step gains under 3 meV, or for at most 16 steps (twice, if those still gain over 30), in PBEsol from the ground state's orbitals, and then in each other functional from the last one's. That aims at the state which grows out of the ground state, though where the hole pulls an empty level down, electrons can drift into it. HSE06 took one point of that mesh, plus r²SCAN's change from there to the whole mesh. Charges are Bader's, from critic2, and count the hole's own. They're only a rough guide to a shift, since a hole makes its atom's basin swell, and the border between two atoms of one element moves easily. So a species' gain of Bader electrons overstates what the hole draws from the slab, most of all where its atom is bonded to the surface. A bond here is a distance within about 0.4 Å of the sum of two covalent radii.", "scale": "The calculation gives only differences, so each functional is made to match one measured line of each element, which no shift depends on: F 1s at 694.31 eV in HF gas (as given by Beach, 1985); N 1s at 405.52 eV in NH3 gas (as given by Jana and Herbert, 2023); P 2p3/2 at 137.04 eV in PH3 gas (our estimate from the 136.87 eV of Perry et al., 1974, on a later calibration); In 3d5/2 at 443.9 eV from the Fermi level in indium (as given by the X-Ray Data Booklet), with HSE06 made to match r²SCAN on InMe3 gas instead. ", "known_errors": "Our lab check was on bare and ended faces of Si, Ge, diamond and SiC, small organic molecules on Si and Ge, and bare III–V faces. r²SCAN missed 31 measured shifts between two lines of one element in one sample by 0.12 eV on average, or 25% of their mean size (HSE06 by 0.12 eV and PBEsol by 0.14 eV), and by 0.6 at most, and had the right sign in 24 of the 25 of 0.2 eV or more. It missed 6 distances between lines of unlike elements by 0.17 eV on average, or 0.06% (HSE06 by 0.16 eV and PBEsol by 0.24 eV), and by 0.3 at most. In a change of those from one species or surface to another it missed by 0.23 eV, or 25% of the changes' mean size. That met our own marks. It had no case like this one, with such a species on this sort of substrate, so these values' errors may be larger. The scale of In is set in a metallic crystal, and carries over to other materials less well. On such scales r²SCAN's binding energies of gases were off from measurements by -0.1 to +0.1 eV for Sn, -1.2 to -0.3 eV for Ti, -1.1 to -0.3 eV for Cr, +0.3 to +0.4 eV for Fe and +0.2 to +0.9 eV for Co (at most 0.3%), and no other element was tested. A distance between such a line and another element's has that error too, and shifts between like compounds should be surer. On the molecules by which we chose the PAW files, r²SCAN's shifts differed on average from those of all-electron PySCF, whose whole core relaxes, by 0.03 eV for F (3%; 8 molecules; 0.01 eV in the final-state part alone), 0.04 eV for N (1%; 8 molecules; 0.02 eV in the final-state part alone), 0.25 eV for P (7%; 6 molecules; 0.10 eV in the final-state part alone) and 0.04 eV for In (2%; 3 molecules; 0.08 eV in the final-state part alone). In tests on a few insulators and semiconductors, a line moved by 0.03 eV on average and 0.16 at most with the holes twice as far apart, at the same coverage (21 holes, in PBEsol); by 0.03 eV on average and 0.10 at most with a thicker slab (9 holes, in PBEsol); by 0.01 eV on average and 0.08 at most with a finer k-mesh (15 holes, in PBEsol); by 0.03 eV on average and 0.13 at most with a cutoff of 600 eV and exact projectors (9 holes, in r²SCAN). Between our thin slabs of one compound, the distance of the substrate's own lines from each other varies by up to about 0.4 eV (0.7 in SrTiO₃). No shift of a surface species from a free molecule was checked against measurements, and such a one also has the error of the face's vacuum level. The lines are for this coverage, and include the field of the species in the other cells. In three PBEsol tests outside metals, a quarter of the coverage moved a line by 0.14 to 0.37 eV, or 14 to 27% of the species' change to the vacuum level. A line also depends on its structure: bonds 0.02 Å shorter moved one molecule's Hf 4f by 0.22 eV.", "substrate": {"about": "Its own lines are of a hole on one atom near the clean slab's middle, which is only 4 Å under its outermost atoms, moved by their initial-state shifts to the mean of that element's atoms there.", "binding_energy_eV": {"In 3d5/2": {"r²SCAN": 449.21, "HSE06": 449.18, "PBEsol": 449.12}, "P 2p3/2": {"r²SCAN": 133.32, "HSE06": 133.34, "PBEsol": 133.51}}, "electronic_permittivity_in_the_slab's_middle_in_r²SCAN": 9.8, "change_of_the_vacuum_level_from_the_clean_face's_in_r²SCAN_eV": 0.43}, "lines": [{"line": "F 1s", "atom": "F1", "which_is": "F, bonded to P of the surface", "atoms_like_it_with_itself": 2, "bond_lengths_ang": {"surface P": [1.63]}, "height_over_the_clean_face's_outermost_heavy_atom_ang": 0.7, "binding_energy_eV": {"r²SCAN": 691.01, "HSE06": 690.87, "PBEsol": 690.87}, "shifts": [{"from": "free NF3's F bonded to N", "eV": {"r²SCAN": -3.79, "HSE06": -3.99, "PBEsol": -3.9}, "initial-state_part_in_r²SCAN_eV": -1.54, "final-state_part_in_r²SCAN_eV": -2.25}], "in_r²SCAN": {"bader_charge_without_and_with_the_hole_e": [-0.84, -0.07], "species'_gain_of_bader_electrons_with_the_hole": 0.18, "range_of_the_like_atoms'_initial-state_shifts_from_this_one_eV": [0.0, 0.08], "correction_for_the_hole's_images_already_included_eV": 2.11}}, {"line": "N 1s", "atom": "N2", "which_is": "N, bonded to P and 3 In of the surface", "atoms_like_it_with_itself": 1, "bond_lengths_ang": {"surface P": [1.66], "surface In": [2.23, 2.24, 2.43]}, "height_over_the_clean_face's_outermost_heavy_atom_ang": -0.7, "binding_energy_eV": {"r²SCAN": 402.07, "HSE06": 402.13, "PBEsol": 402.21}, "shifts": [{"from": "free NF3's N bonded to 3 F", "eV": {"r²SCAN": -12.14, "HSE06": -12.39, "PBEsol": -11.92}, "initial-state_part_in_r²SCAN_eV": -7.47, "final-state_part_in_r²SCAN_eV": -4.67}], "in_r²SCAN": {"bader_charge_without_and_with_the_hole_e": [-1.75, -1.46], "species'_gain_of_bader_electrons_with_the_hole": 0.63, "correction_for_the_hole's_images_already_included_eV": 1.98}}, {"line": "F 1s", "atom": "F3", "which_is": "F, bonded to In of the surface", "atoms_like_it_with_itself": 1, "bond_lengths_ang": {"surface In": [1.99]}, "height_over_the_clean_face's_outermost_heavy_atom_ang": 1.1, "binding_energy_eV": {"r²SCAN": 687.69, "HSE06": 687.55, "PBEsol": 687.7}, "shifts": [{"from": "free NF3's F bonded to N", "eV": {"r²SCAN": -7.1, "HSE06": -7.31, "PBEsol": -7.07}, "initial-state_part_in_r²SCAN_eV": -4.59, "final-state_part_in_r²SCAN_eV": -2.51}], "in_r²SCAN": {"bader_charge_without_and_with_the_hole_e": [-0.74, 0.0], "species'_gain_of_bader_electrons_with_the_hole": 0.25, "correction_for_the_hole's_images_already_included_eV": 2.14}}, {"line": "P 2p3/2", "atom": "P4", "which_is": "surface P bonded to 2 F and N of the species", "atoms_like_it_with_itself": 1, "bond_lengths_ang": {"species F": [1.62, 1.63], "species N": [1.66]}, "height_over_the_clean_face's_outermost_heavy_atom_ang": 0.8, "binding_energy_eV": {"r²SCAN": 137.71, "HSE06": 137.84, "PBEsol": 137.49}, "shifts": [{"from": "the substrate's own line", "eV": {"r²SCAN": 4.39, "HSE06": 4.5, "PBEsol": 3.98}, "initial-state_part_in_r²SCAN_eV": 2.57, "final-state_part_in_r²SCAN_eV": 1.82}], "in_r²SCAN": {"bader_charge_without_and_with_the_hole_e": [2.25, 2.04], "correction_for_the_hole's_images_already_included_eV": 2.08}}, {"line": "In 3d5/2", "atom": "In5", "which_is": "surface In bonded to 2 P, and to F and N of the species", "atoms_like_it_with_itself": 1, "bond_lengths_ang": {"P": [2.53, 2.55], "species F": [1.99], "species N": [2.43]}, "height_over_the_clean_face's_outermost_heavy_atom_ang": -0.5, "binding_energy_eV": {"r²SCAN": 449.35, "HSE06": 449.33, "PBEsol": 449.22}, "shifts": [{"from": "the substrate's own line", "eV": {"r²SCAN": 0.14, "HSE06": 0.15, "PBEsol": 0.1}, "initial-state_part_in_r²SCAN_eV": -0.38, "final-state_part_in_r²SCAN_eV": 0.52}], "in_r²SCAN": {"bader_charge_without_and_with_the_hole_e": [1.28, 1.51], "correction_for_the_hole's_images_already_included_eV": 1.97}}, {"line": "In 3d5/2", "atom": "In6", "which_is": "surface In bonded to 3 P, and to N of the species", "atoms_like_it_with_itself": 1, "bond_lengths_ang": {"P": [2.53, 2.54, 2.54], "species N": [2.23]}, "height_over_the_clean_face's_outermost_heavy_atom_ang": -2.4, "binding_energy_eV": {"r²SCAN": 449.42, "HSE06": 449.41, "PBEsol": 449.31}, "shifts": [{"from": "the substrate's own line", "eV": {"r²SCAN": 0.21, "HSE06": 0.23, "PBEsol": 0.19}, "initial-state_part_in_r²SCAN_eV": 0.05, "final-state_part_in_r²SCAN_eV": 0.16}], "in_r²SCAN": {"bader_charge_without_and_with_the_hole_e": [1.08, 1.26], "correction_for_the_hole's_images_already_included_eV": 1.87}}, {"line": "In 3d5/2", "atom": "In7", "which_is": "surface In bonded to 2 P, and to N of the species", "atoms_like_it_with_itself": 1, "bond_lengths_ang": {"P": [2.52, 2.52], "species N": [2.24]}, "height_over_the_clean_face's_outermost_heavy_atom_ang": -0.7, "binding_energy_eV": {"r²SCAN": 449.99, "HSE06": 450.0, "PBEsol": 449.81}, "shifts": [{"from": "the substrate's own line", "eV": {"r²SCAN": 0.78, "HSE06": 0.82, "PBEsol": 0.7}, "initial-state_part_in_r²SCAN_eV": 0.48, "final-state_part_in_r²SCAN_eV": 0.3}], "in_r²SCAN": {"bader_charge_without_and_with_the_hole_e": [1.11, 1.26], "correction_for_the_hole's_images_already_included_eV": 1.94}}], "agreement_of_the_functionals": {"shifts_whose_sign_they_agree_on": 7, "shifts_whose_sign_they_disagree_on": 0, "their_mean_span": "0.23 eV, or 6% of the shifts' mean size"}, "clean_face's_top_atoms'_binding_energies_in_r²SCAN_eV": ["P bonded to 3 In, 0.0 Å deep: 133.15", "In bonded to 3 P, 0.7 Å deep: 449.51"], "structure": {"about": "In Å, with z along the outward normal. The atoms with lines are numbered, and the rest of the species and the slab's nearest atoms follow.", "cell_ang": [[12.486, 0.0, 0.0], [0.0, 11.772, 0.0], [0.0, 0.0, 21.0]], "atoms": ["F1 0.00 0.00 0.00", "N2 -0.84 -2.03 -1.34", "F3 -1.98 -4.11 0.40", "P4 -0.97 -1.30 0.15", "In5 -2.91 -3.29 -1.15", "In6 -0.91 -0.60 -3.04", "In7 1.14 -3.07 -1.36", "F 0.13 -2.16 0.97", "P 1.13 -5.02 -2.95", "P 3.24 -1.85 -0.68", "P -2.97 -5.02 -3.00", "P -2.99 0.85 -2.95", "P -0.91 -2.09 -5.09", "P 1.19 0.84 -3.01", "P -4.98 -1.88 -0.66", "In 1.14 2.69 -1.30"]}, "run_times": ["the ground state of a slab in VASP, in PBEsol and then r²SCAN, with its answer to a field (64 atoms): 1,297 s on 16 vCPUs (Intel Xeon).", "the ground state of a slab in VASP, in PBEsol and then r²SCAN and then HSE06 (64 atoms): 879 s on 16 vCPUs (AMD EPYC).", "a core hole of a slab in VASP, in PBEsol and then r²SCAN, 7 runs (64 atoms): 352 to 1,094 s each on 16 vCPUs (AMD EPYC, Intel Xeon).", "a core hole of a slab in VASP, in PBEsol and then r²SCAN and then HSE06, 7 runs (64 atoms): 996 to 1,491 s each on 16 vCPUs (AMD EPYC, Intel Xeon)."]}